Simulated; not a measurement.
{"material": "Pd₂Si on AlGaAs₂(110)", "family": "semiconductors under one contact", "design": {"semiconductor": "AlGaAs2", "face": "(110)", "contact": "Pd2Si"}, "name": "Pd₂Si on AlGaAs₂(110)", "semiconductor": "AlGaAs2", "semiconductor_face": "(110)", "contact": "Pd2Si", "contact_structure": "Fe₂P type", "contact_space_group": "P-62m", "spin": "none, so any magnetic order is left out", "terminating_element": null, "segregated_element": null, "method": "Periodic cells of alternating semiconductor and contact, each with two interfaces and its own orientation of the contact, which takes the strain. The learned potential PET-MAD chose each cell's endings and arrangement. Our DFT code then relaxed all but the semiconductor's middle in r²SCAN (PAW, 480 eV). A barrier joins r²SCAN's Fermi level to the bulk's HSE06 band edges through the electrostatic potential in that middle, with spin–orbit coupling in the valence edge. It and the interface energy are means of the cell's two interfaces. The interface energy is against the bulk semiconductor and the strained contact, whose strain energy is the learned potential's, at the chemical potentials given, which are in the middle of any range that is left free, and against the pure element for any added atoms. That with no reservoir has each cell at the potentials that favour it least, of those that the two crystals allow with the difference between the two mixed elements held as given. A relaxation has settled once its forces are under 0.12 eV/Å and the next step promises under 0.03 eV, or once they are under 0.35 eV/Å and two steps have gained under 0.03 eV.", "check_against_measurements": {"summary": "The calculated electron barriers were compared with 84 published values, for cleanly laid metals and a few silicides on 16 semiconductors, and their difference between two semiconductors under one contact was 0.42 eV off (root mean square), or 0.38 eV without two partly finished cases. Diamond, SiC, GaN and ZnO were then set aside, as their barriers had been 0.6 to 1.2 eV off in separate checks of changing the contact, and on the other eleven it was 0.30 eV off, against 0.58 eV for predicting none, with barriers that were 0.16 eV too low on average, and nearly 0.4 eV on ZnS, ZnTe and CdTe. The difference between two contacts on one III–V crystal was worse than predicting none, and so was that between two nitrides or other such compounds on Si or Ge. On Ge, counting a later comparison, six of the seven contacts that were calculated under 0.35 eV measure 0.49 to 0.60. The ordered alloys, InAs, GaSb, AlSb, AlP, BP, BAs, BeTe, CdSe, the polar faces of CdS, compound contacts on any of these but Si and Ge, hole barriers, interface energies and the effect of changing the face are unchecked.", "properties": {"electron barrier": {"bar": "missed, with an error in a change of 0.42 eV, against a bar of 0.40 and 1.50 for predicting no change, once two partly finished cases are counted", "least_change_taken_as_resolved": "0.45 eV"}}, "failed": {"a barrier's change between two contacts on one III–V crystal": "an error in a change of 0.22 eV, against a bar of 0.40 and 0.17 for predicting no change", "a barrier's change between two nitrides or other such compounds on Si or Ge": "an error in a change of 0.36 eV, against a bar of 0.40 and 0.26 for predicting no change"}}, "notes": ["arsenic's chemical potential is against its layers as r²SCAN relaxed them, which lie much further apart than in grey arsenic", "every interface is clean and at 0 K; the search lets the outer 3 to 4 Å of each crystal mix, which for a reactive metal can take up most or all of the contact, as that may be only 11 Å thick", "the search is short and can miss the lowest arrangement, and the barriers have no image lowering or band bending", "the k-mesh is shifted to leave out the zone's centre, so states at a band's very edge aren't sampled; a negative barrier means that the Fermi level lies in the band, and its size is rough", "VASP supplied the band edges' small steps from the k-mesh to the true extrema, and the spin–orbit shift", "the two mixed elements' chemical potentials differ as the energies of formation of AlAs and GaAs do, or as nearly as the contact allows", "AlGaAs₂ is an ordered crystal, which stands for the alloy with equal parts", "a parent compound's calculated gap is 0.2 to 0.4 eV too narrow, so this crystal's is probably narrower than the real alloy's"], "caution": "Some of these results are doubtful; see the notes after them.", "electron_barrier_eV": 1.0, "hole_barrier_eV": 0.74, "hse06_band_gap_eV": 1.74, "interface_energy_J_per_m2": 1.01, "interface_energy_with_no_reservoir_J_per_m2": 1.48, "values_are": "means over the cells", "cells_without_a_result": 0, "barrier_standard_error_eV": 0.08, "barrier_standard_error_is": "from the 0.14 eV by which such a contact's cells usually scatter", "chemical_potentials_against_the_elements_eV": {"Al": -0.79, "Ga": -0.45, "As": -0.45, "Pd": -0.52, "Si": -1.04}, "cells": [{"contact_face": "(10-10)", "contact_strains_percent": [3.2, -2.7], "area_angstrom2": 113.8, "formula": "Al32As61Ga30Pd81Si34", "electron_barrier_eV": 0.95, "hole_barrier_eV": 0.79, "interface_energy_J_per_m2": 0.99, "rough_electron_barriers_at_the_semiconductors_upper_and_lower_faces_from_the_field_in_its_middle_eV": [1.04, 0.85], "k_mesh": [4, 2, 1], "largest_force_eV_per_angstrom": 0.092, "relaxation_settled": true, "thickest_mixed_layer_angstrom": 1.6, "contact_atoms": 115, "contact_atoms_over_3.6_angstrom_from_the_semiconductors": 75, "structure_from_the_learned_potential": {"lattice_angstrom": [[-8.029, 5.667, 0.0], [-4.015, -11.333, 0.0], [4.2, 2.542, 38.936]], "species": ["Pd", "Pd", "Pd", "Pd", "Pd", "Pd", "Pd", "Si", "Pd", "Pd", "Pd", "Si", "Pd", "Pd", "Si", "Pd", "Pd", "Si", "Si", "Pd", "Pd", "Pd", "Pd", "Pd", "Pd", "Al", "Al", "Al", "As", "As", "Pd", "Al", "Ga", "As", "As", "As", "As", "Ga", "Ga", "Ga", "As", "Ga", "Al", "Al", "Al", "Al", "Al", "As", "As", "As", "As", "As", "Ga", "As", "Ga", "As", "Ga", "As", "Ga", "As", "Ga", "As", "Al", "Al", "Al", "Al", "Al", "As", "As", "As", "As", "As", "Ga", "As", "Ga", "As", "Ga", "As", "Ga", "As", "Ga", "As", "Al", "Al", "Al", "Al", "Al", "As", "As", "As", "As", "As", "Ga", "As", "Ga", "As", "Ga", "As", "Ga", "As", "Ga", "As", "Al", "Al", "Al", "Al", "Al", "As", "As", "As", "As", "As", "Ga", "As", "Ga", "As", "Ga", "As", "Ga", "As", "Ga", "As", "As", "As", "As", "As", "As", "Al", "Al", "Al", "Al", "Al", "Ga", "Ga", "Ga", "As", "As", "As", "Ga", "As", "Ga", "As", "As", "Al", "As", "As", "Al", "Al", "Pd", "Pd", "Pd", "Pd", "Pd", "As", "Si", "Pd", "Pd", "Pd", "Pd", "Pd", "Pd", "Si", "Pd", "Si", "Pd", "Si", "Pd", "Pd", "Pd", "Pd", "Pd", "Pd", "Pd", "Si", "Si", "Si", "Si", "Si", "Pd", "Pd", "Pd", "Pd", "Pd", "Pd", "Pd", "Pd", "Pd", "Pd", "Si", "Si", "Si", "Si", "Si", "Pd", "Pd", "Pd", "Pd", "Pd", "Pd", "Pd", "Pd", "Pd", "Pd", "Si", "Si", "Si", "Si", "Si", "Pd", "Pd", "Pd", "Pd", "Pd", "Pd", "Pd", "Pd", "Pd", "Pd", "Si", "Si", "Si", "Si", "Si", "Pd", "Pd", "Pd", "Pd", "Pd", "Pd", "Pd", "Pd", "Pd", "Pd", "Si", "Si", "Si", "Si", "Si"], "cartesian_positions_angstrom": [[-4.849, -3.852, -15.422], [-5.751, -0.14, -15.377], [-11.278, -4.985, -15.382], [-4.217, -6.89, -15.343], [-6.454, 3.07, -15.329], [-7.017, -2.307, -14.331], [-5.43, -9.145, -14.262], [-11.066, -2.994, -14.122], [-7.874, 1.116, -13.971], [-2.464, -3.13, -14.022], [-3.138, -0.031, -13.983], [-4.566, -1.895, -14.068], [-8.028, -7.669, -13.868], [-8.876, -4.31, -13.893], [-10.051, -6.418, -13.787], [-6.236, -5.511, -13.743], [-9.701, -0.993, -13.823], [-5.209, 1.544, -13.768], [-3.656, -5.196, -13.671], [-0.482, -1.198, -13.712], [-4.168, -7.197, -12.389], [-6.474, 3.03, -12.257], [-4.651, -3.452, -12.265], [-11.149, -4.802, -12.313], [-5.423, -0.503, -12.353], [-1.542, 0.644, -12.226], [-8.964, 2.543, -12.097], [-7.153, -3.638, -12.138], [-7.92, -1.152, -11.95], [-6.695, -7.172, -11.849], [-3.669, 1.819, -11.852], [-9.947, -2.596, -11.794], [-3.935, -5.817, -10.343], [-6.133, 1.66, -10.126], [-2.024, -4.158, -10.112], [-5.873, -4.168, -10.03], [-9.886, -4.351, -10.012], [-7.988, 5.549, -10.09], [-4.313, -0.071, -10.075], [-7.765, -5.78, -10.02], [-2.164, 1.197, -9.83], [-8.048, 0.162, -9.834], [-2.037, -2.834, -8.057], [-10.072, -2.83, -8.018], [-5.993, 2.848, -8.009], [-5.963, -8.484, -8.012], [-6.037, -2.819, -7.998], [-3.993, -7.04, -8.11], [-8.026, 4.215, -8.045], [-4.064, -1.435, -8.04], [-8.049, -1.439, -8.006], [-7.984, -7.114, -7.998], [-8.029, -5.667, -6.022], [-6.022, 1.422, -6.022], [-8.029, 0.0, -6.022], [-10.037, -4.245, -6.022], [-4.015, -5.667, -6.022], [-6.022, -9.911, -6.022], [-4.015, 0.0, -6.022], [-6.022, -4.245, -6.022], [0.0, 0.0, -6.022], [-2.007, -4.245, -6.022], [-6.022, 2.833, -4.015], [-10.037, -2.833, -4.015], [-6.022, -8.5, -4.015], [-6.022, -2.833, -4.015], [-2.007, -2.833, -4.015], [-8.029, -7.089, -4.015], [-8.029, -1.422, -4.015], [-4.015, -7.089, -4.015], [-4.015, -1.422, -4.015], [-8.029, 4.245, -4.015], [-8.029, -5.667, -2.007], [-6.022, 1.422, -2.007], [-8.029, 0.0, -2.007], [-10.037, -4.245, -2.007], [-4.015, -5.667, -2.007], [-6.022, -9.911, -2.007], [-4.015, 0.0, -2.007], [-6.022, -4.245, -2.007], [0.0, 0.0, -2.007], [-2.007, -4.245, -2.007], [-6.022, 2.833, 0.0], [-10.037, -2.833, 0.0], [-6.022, -8.5, 0.0], [-6.022, -2.833, 0.0], [-2.007, -2.833, 0.0], [-8.029, -7.089, 0.0], [-8.029, -1.422, 0.0], [-4.015, -7.089, 0.0], [-4.015, -1.422, 0.0], [-8.029, 4.245, 0.0], [-8.029, -5.667, 2.007], [-6.022, 1.422, 2.007], [-8.029, 0.0, 2.007], [-10.037, -4.245, 2.007], [-4.015, -5.667, 2.007], [-6.022, -9.911, 2.007], [-4.015, 0.0, 2.007], [-6.022, -4.245, 2.007], [0.0, 0.0, 2.007], [-2.007, -4.245, 2.007], [-6.022, 2.833, 4.015], [-10.037, -2.833, 4.015], [-6.022, -8.5, 4.015], [-6.022, -2.833, 4.015], [-2.007, -2.833, 4.015], [-8.029, -7.089, 4.015], [-8.029, -1.422, 4.015], [-4.015, -7.089, 4.015], [-4.015, -1.422, 4.015], [-8.029, 4.245, 4.015], [-8.029, -5.667, 6.022], [-6.022, 1.422, 6.022], [-8.029, 0.0, 6.022], [-10.037, -4.245, 6.022], [-4.015, -5.667, 6.022], [-6.022, -9.911, 6.022], [-4.015, 0.0, 6.022], [-6.022, -4.245, 6.022], [0.0, 0.0, 6.022], [-2.007, -4.245, 6.022], [-3.982, -1.527, 7.953], [-4.033, -7.051, 8.007], [-8.073, -7.11, 7.994], [-8.019, -1.416, 8.049], [-8.019, 4.265, 8.112], [-6.033, -8.427, 7.969], [-10.05, -2.8, 8.008], [-6.055, -2.85, 8.019], [-1.914, -2.889, 8.082], [-6.058, 2.784, 8.115], [-3.961, 0.079, 9.733], [-8.101, -5.522, 9.831], [-4.096, -5.543, 9.939], [-1.841, -4.469, 10.04], [-10.174, -4.227, 9.968], [-2.019, 1.613, 10.004], [-0.162, -0.08, 10.266], [-6.144, -4.062, 10.184], [-7.731, -0.526, 10.383], [-5.969, 1.422, 10.242], [-3.231, -1.129, 11.728], [-4.05, 2.112, 11.871], [-8.623, -6.741, 11.965], [-3.665, -6.995, 11.969], [-9.431, -2.971, 11.919], [-2.691, -3.5, 12.119], [-7.017, -2.406, 12.006], [-8.186, 1.446, 12.198], [-0.789, -1.312, 12.35], [-5.586, -8.752, 12.332], [-6.297, -5.793, 12.41], [-6.666, -0.479, 13.499], [-4.429, -10.615, 13.469], [-10.376, -6.286, 13.671], [-3.81, -5.191, 13.742], [-2.938, 0.421, 13.679], [-4.547, -1.96, 13.67], [-5.521, 1.627, 13.874], [-9.208, -0.954, 13.689], [-5.932, -3.855, 13.797], [-11.086, -3.015, 13.814], [-7.578, 2.994, 13.943], [-8.425, -4.238, 13.903], [-5.224, -7.192, 14.085], [-7.684, -7.702, 14.167], [-1.948, -3.201, 14.41], [-0.788, -0.894, 15.272], [-5.456, -9.248, 15.304], [-7.084, -2.225, 15.267], [-7.845, 0.922, 15.299], [-6.404, -5.573, 15.401], [-3.85, 1.74, 15.689], [-8.813, -6.066, 15.655], [-3.113, -1.474, 15.669], [-9.466, -2.659, 15.629], [-2.174, -5.266, 15.642], [-3.914, -7.012, 16.091], [-4.548, -3.585, 15.975], [-10.897, -4.729, 15.985], [-5.276, -0.28, 16.013], [-6.407, 3.261, 16.083], [-6.994, -7.612, 17.183], [-7.911, -4.084, 17.186], [-2.295, 0.378, 17.274], [-8.567, -0.846, 17.267], [-1.202, -2.99, 17.234], [-4.67, -9.025, 17.589], [-5.446, -5.43, 17.584], [-7.935, 4.845, 17.558], [-6.242, -2.2, 17.568], [-7.084, 1.223, 17.55], [-10.369, -2.848, 17.934], [-3.044, -5.085, 17.886], [-9.546, -6.215, 17.948], [-3.888, -1.769, 17.966], [-4.771, 1.7, 17.914], [-6.218, -9.176, 19.453], [-7.008, -5.762, 19.379], [-1.411, -1.198, 19.441], [-7.784, -2.424, 19.472], [-8.585, 0.988, 19.432], [-9.873, -1.001, 19.416], [-2.639, -3.265, 19.4], [-9.133, -4.388, 19.456], [-3.526, 0.148, 19.458], [-8.299, -7.771, 19.373], [-4.404, -7.093, 19.339], [-5.163, -3.732, 19.47], [-11.629, -4.808, 19.506], [-6.002, -0.332, 19.411], [-6.844, 3.115, 19.354], [-10.332, -2.78, 20.93], [-3.097, -5.168, 20.88], [-9.547, -6.288, 20.918], [-3.924, -1.704, 20.936], [-4.76, 1.727, 20.864], [-4.705, -8.786, 21.294], [-5.45, -5.617, 21.29], [-7.863, 4.566, 21.256], [-6.26, -2.172, 21.3], [-7.122, 1.368, 21.307], [-8.541, -0.744, 21.697], [-1.447, -3.054, 21.563], [-7.822, -4.254, 21.646], [-2.231, 0.401, 21.698], [-7.059, -7.531, 21.615], [-3.733, -6.968, 22.892], [-4.606, -3.644, 22.801], [-11.274, -4.749, 22.62], [-5.599, -0.156, 22.725], [-6.113, 3.168, 22.874], [-9.436, -2.93, 23.157], [-2.329, -4.87, 23.164], [-8.633, -6.091, 23.208], [-3.033, -1.728, 23.172], [-3.954, 1.894, 23.143]]}, "structure_relaxed_in_r2scan": {"lattice_angstrom": [[-8.029, 5.667, 0.0], [-4.015, -11.333, 0.0], [4.206, 2.575, 38.925]], "species": ["Pd", "Pd", "Pd", "Pd", "Pd", "Pd", "Pd", "Si", "Pd", "Pd", "Pd", "Si", "Pd", "Pd", "Si", "Pd", "Pd", "Si", "Si", "Pd", "Pd", "Pd", "Pd", "Pd", "Pd", "Al", "Al", "Al", "As", "As", "Pd", "Al", "Ga", "As", "As", "As", "As", "Ga", "Ga", "Ga", "As", "Ga", "Al", "Al", "Al", "Al", "Al", "As", "As", "As", "As", "As", "Ga", "As", "Ga", "As", "Ga", "As", "Ga", "As", "Ga", "As", "Al", "Al", "Al", "Al", "Al", "As", "As", "As", "As", "As", "Ga", "As", "Ga", "As", "Ga", "As", "Ga", "As", "Ga", "As", "Al", "Al", "Al", "Al", "Al", "As", "As", "As", "As", "As", "Ga", "As", "Ga", "As", "Ga", "As", "Ga", "As", "Ga", "As", "Al", "Al", "Al", "Al", "Al", "As", "As", "As", "As", "As", "Ga", "As", "Ga", "As", "Ga", "As", "Ga", "As", "Ga", "As", "As", "As", "As", "As", "As", "Al", "Al", "Al", "Al", "Al", "Ga", "Ga", "Ga", "As", "As", "As", "Ga", "As", "Ga", "As", "As", "Al", "As", "As", "Al", "Al", "Pd", "Pd", "Pd", "Pd", "Pd", "As", "Si", "Pd", "Pd", "Pd", "Pd", "Pd", "Pd", "Si", "Pd", "Si", "Pd", "Si", "Pd", "Pd", "Pd", "Pd", "Pd", "Pd", "Pd", "Si", "Si", "Si", "Si", "Si", "Pd", "Pd", "Pd", "Pd", "Pd", "Pd", "Pd", "Pd", "Pd", "Pd", "Si", "Si", "Si", "Si", "Si", "Pd", "Pd", "Pd", "Pd", "Pd", "Pd", "Pd", "Pd", "Pd", "Pd", "Si", "Si", "Si", "Si", "Si", "Pd", "Pd", "Pd", "Pd", "Pd", "Pd", "Pd", "Pd", "Pd", "Pd", "Si", "Si", "Si", "Si", "Si", "Pd", "Pd", "Pd", "Pd", "Pd", "Pd", "Pd", "Pd", "Pd", "Pd", "Si", "Si", "Si", "Si", "Si"], "cartesian_positions_angstrom": [[-4.872, -3.855, -15.416], [-5.756, -0.159, -15.38], [-11.283, -4.993, -15.378], [-4.233, -6.922, -15.328], [-6.465, 3.001, -15.325], [-7.028, -2.327, -14.327], [-5.424, -9.18, -14.324], [-11.09, -3.031, -14.068], [-7.859, 1.066, -13.921], [-2.446, -3.171, -14.004], [-3.138, -0.049, -13.946], [-4.562, -1.904, -14.089], [-8.017, -7.7, -13.848], [-8.884, -4.325, -13.86], [-10.042, -6.459, -13.828], [-6.254, -5.511, -13.765], [-9.74, -0.99, -13.779], [-5.18, 1.527, -13.774], [-3.686, -5.208, -13.693], [-0.473, -1.231, -13.75], [-4.196, -7.209, -12.372], [-6.455, 3.024, -12.25], [-4.67, -3.456, -12.284], [-11.088, -4.922, -12.262], [-5.467, -0.51, -12.382], [-1.485, 0.676, -12.262], [-8.931, 2.565, -12.089], [-7.162, -3.631, -12.149], [-7.9, -1.128, -11.945], [-6.718, -7.168, -11.813], [-3.667, 1.8, -11.831], [-9.906, -2.669, -11.825], [-3.941, -5.804, -10.329], [-6.133, 1.679, -10.108], [-2.024, -4.14, -10.11], [-5.885, -4.171, -10.029], [-9.868, -4.352, -9.968], [-8.003, 5.598, -10.062], [-4.331, -0.084, -10.099], [-7.756, -5.783, -10.013], [-2.17, 1.174, -9.819], [-8.046, 0.182, -9.83], [-2.035, -2.826, -8.055], [-10.073, -2.822, -8.009], [-5.986, 2.868, -8.006], [-5.966, -8.494, -8.026], [-6.041, -2.821, -8.003], [-3.995, -7.033, -8.105], [-8.025, 4.232, -8.036], [-4.07, -1.432, -8.039], [-8.05, -1.433, -8.003], [-7.974, -7.103, -7.982], [-8.029, -5.667, -6.022], [-6.022, 1.422, -6.022], [-8.029, 0.0, -6.022], [-10.037, -4.245, -6.022], [-4.015, -5.667, -6.022], [-6.022, -9.911, -6.022], [-4.015, 0.0, -6.022], [-6.022, -4.245, -6.022], [0.0, 0.0, -6.022], [-2.007, -4.245, -6.022], [-6.022, 2.833, -4.015], [-10.037, -2.833, -4.015], [-6.022, -8.5, -4.015], [-6.022, -2.833, -4.015], [-2.007, -2.833, -4.015], [-8.029, -7.089, -4.015], [-8.029, -1.422, -4.015], [-4.015, -7.089, -4.015], [-4.015, -1.422, -4.015], [-8.029, 4.245, -4.015], [-8.029, -5.667, -2.007], [-6.022, 1.422, -2.007], [-8.029, 0.0, -2.007], [-10.037, -4.245, -2.007], [-4.015, -5.667, -2.007], [-6.022, -9.911, -2.007], [-4.015, 0.0, -2.007], [-6.022, -4.245, -2.007], [0.0, 0.0, -2.007], [-2.007, -4.245, -2.007], [-6.022, 2.833, 0.0], [-10.037, -2.833, 0.0], [-6.022, -8.5, 0.0], [-6.022, -2.833, 0.0], [-2.007, -2.833, 0.0], [-8.029, -7.089, 0.0], [-8.029, -1.422, 0.0], [-4.015, -7.089, 0.0], [-4.015, -1.422, 0.0], [-8.029, 4.245, 0.0], [-8.029, -5.667, 2.007], [-6.022, 1.422, 2.007], [-8.029, 0.0, 2.007], [-10.037, -4.245, 2.007], [-4.015, -5.667, 2.007], [-6.022, -9.911, 2.007], [-4.015, 0.0, 2.007], [-6.022, -4.245, 2.007], [0.0, 0.0, 2.007], [-2.007, -4.245, 2.007], [-6.022, 2.833, 4.015], [-10.037, -2.833, 4.015], [-6.022, -8.5, 4.015], [-6.022, -2.833, 4.015], [-2.007, -2.833, 4.015], [-8.029, -7.089, 4.015], [-8.029, -1.422, 4.015], [-4.015, -7.089, 4.015], [-4.015, -1.422, 4.015], [-8.029, 4.245, 4.015], [-8.029, -5.667, 6.022], [-6.022, 1.422, 6.022], [-8.029, 0.0, 6.022], [-10.037, -4.245, 6.022], [-4.015, -5.667, 6.022], [-6.022, -9.911, 6.022], [-4.015, 0.0, 6.022], [-6.022, -4.245, 6.022], [0.0, 0.0, 6.022], [-2.007, -4.245, 6.022], [-3.976, -1.526, 7.937], [-4.042, -7.071, 7.976], [-8.078, -7.099, 7.996], [-8.014, -1.416, 8.037], [-8.006, 4.283, 8.116], [-6.051, -8.439, 7.982], [-10.047, -2.804, 8.013], [-6.044, -2.849, 8.02], [-1.905, -2.878, 8.084], [-6.055, 2.781, 8.13], [-3.971, 0.041, 9.751], [-8.099, -5.521, 9.85], [-4.082, -5.55, 9.884], [-1.85, -4.48, 10.01], [-10.159, -4.212, 9.982], [-2.03, 1.573, 9.994], [-0.132, -0.067, 10.29], [-6.117, -4.078, 10.158], [-7.801, -0.524, 10.364], [-5.976, 1.394, 10.249], [-3.227, -1.159, 11.732], [-4.011, 2.096, 11.852], [-8.558, -6.803, 11.928], [-3.698, -6.989, 11.918], [-9.429, -2.909, 11.915], [-2.672, -3.528, 12.108], [-7.012, -2.402, 11.997], [-8.152, 1.438, 12.229], [-0.794, -1.29, 12.365], [-5.553, -8.776, 12.334], [-6.275, -5.834, 12.436], [-6.66, -0.49, 13.552], [-4.363, -10.621, 13.534], [-10.337, -6.361, 13.653], [-3.795, -5.214, 13.73], [-2.946, 0.436, 13.704], [-4.566, -1.952, 13.654], [-5.53, 1.679, 13.839], [-9.21, -0.935, 13.803], [-5.932, -3.868, 13.776], [-11.081, -2.959, 13.805], [-7.634, 3.007, 13.973], [-8.441, -4.247, 13.909], [-5.225, -7.216, 14.105], [-7.659, -7.725, 14.226], [-1.992, -3.193, 14.412], [-0.822, -0.91, 15.289], [-5.452, -9.254, 15.33], [-7.093, -2.273, 15.282], [-7.867, 0.98, 15.307], [-6.399, -5.574, 15.407], [-3.842, 1.699, 15.695], [-8.813, -6.084, 15.654], [-3.156, -1.446, 15.672], [-9.466, -2.716, 15.647], [-2.203, -5.222, 15.676], [-3.933, -7.002, 16.11], [-4.578, -3.576, 15.973], [-10.902, -4.76, 15.925], [-5.316, -0.267, 15.959], [-6.467, 3.291, 16.103], [-7.021, -7.61, 17.175], [-7.895, -4.089, 17.195], [-2.259, 0.382, 17.305], [-8.572, -0.844, 17.255], [-1.21, -2.985, 17.246], [-4.667, -9.015, 17.603], [-5.445, -5.444, 17.603], [-7.933, 4.84, 17.575], [-6.243, -2.189, 17.577], [-7.081, 1.233, 17.56], [-10.356, -2.875, 17.925], [-3.058, -5.072, 17.898], [-9.548, -6.2, 17.947], [-3.908, -1.741, 17.961], [-4.76, 1.678, 17.904], [-6.218, -9.155, 19.452], [-7.003, -5.771, 19.388], [-1.411, -1.208, 19.458], [-7.781, -2.428, 19.467], [-8.602, 1.001, 19.425], [-9.864, -1.009, 19.408], [-2.651, -3.25, 19.407], [-9.115, -4.394, 19.468], [-3.512, 0.156, 19.476], [-8.311, -7.78, 19.356], [-4.367, -7.105, 19.337], [-5.158, -3.73, 19.465], [-11.623, -4.809, 19.508], [-6.003, -0.33, 19.418], [-6.83, 3.113, 19.35], [-10.31, -2.788, 20.936], [-3.091, -5.165, 20.871], [-9.54, -6.288, 20.916], [-3.947, -1.699, 20.936], [-4.769, 1.727, 20.868], [-4.686, -8.79, 21.285], [-5.434, -5.623, 21.282], [-7.857, 4.583, 21.254], [-6.268, -2.159, 21.298], [-7.127, 1.37, 21.292], [-8.517, -0.727, 21.66], [-1.464, -3.045, 21.587], [-7.82, -4.257, 21.669], [-2.271, 0.408, 21.697], [-7.048, -7.532, 21.597], [-3.718, -6.962, 22.892], [-4.612, -3.654, 22.817], [-11.278, -4.746, 22.63], [-5.666, -0.134, 22.739], [-6.14, 3.167, 22.872], [-9.441, -2.933, 23.163], [-2.34, -4.864, 23.148], [-8.621, -6.153, 23.19], [-3.063, -1.7, 23.159], [-3.96, 1.922, 23.144]]}}, {"contact_face": "(10-10)", "contact_strains_percent": [4.8, -4.2], "area_angstrom2": 91.0, "formula": "Al28As52Ga24Pd66Si27", "electron_barrier_eV": 1.08, "hole_barrier_eV": 0.66, "interface_energy_J_per_m2": 1.02, "rough_electron_barriers_at_the_semiconductors_upper_and_lower_faces_from_the_field_in_its_middle_eV": [1.0, 1.16], "k_mesh": [4, 2, 1], "largest_force_eV_per_angstrom": 0.09, "relaxation_settled": true, "thickest_mixed_layer_angstrom": 2.0, "contact_atoms": 93, "contact_atoms_over_3.6_angstrom_from_the_semiconductors": 57, "structure_from_the_learned_potential": {"lattice_angstrom": [[4.015, 5.667, 0.0], [-12.044, 5.667, 0.0], [-1.74, 2.746, 40.252]], "species": ["Pd", "Pd", "Pd", "Pd", "Pd", "Si", "Pd", "Pd", "Si", "Pd", "Pd", "Si", "Pd", "Pd", "Si", "Pd", "Pd", "Pd", "Pd", "Al", "Pd", "Al", "Pd", "Al", "Al", "As", "As", "As", "As", "As", "As", "As", "As", "Ga", "Ga", "Ga", "Ga", "Al", "Al", "Al", "Al", "As", "As", "As", "As", "Ga", "As", "Ga", "As", "Ga", "As", "Ga", "As", "Al", "Al", "Al", "Al", "As", "As", "As", "As", "Ga", "As", "Ga", "As", "Ga", "As", "Ga", "As", "Al", "Al", "Al", "Al", "As", "As", "As", "As", "Ga", "As", "Ga", "As", "Ga", "As", "Ga", "As", "Al", "Al", "Al", "Al", "As", "As", "As", "As", "Ga", "As", "Ga", "As", "Ga", "As", "Ga", "As", "As", "As", "As", "As", "Al", "Al", "Al", "Al", "Ga", "Ga", "Ga", "Ga", "As", "As", "As", "As", "As", "As", "As", "Pd", "Al", "Al", "Pd", "As", "Al", "Pd", "Pd", "Pd", "Si", "Pd", "Al", "Pd", "Pd", "Pd", "Pd", "Pd", "Si", "Pd", "Si", "Pd", "Pd", "Pd", "Pd", "Pd", "Si", "Si", "Si", "Si", "Pd", "Pd", "Pd", "Pd", "Pd", "Pd", "Pd", "Pd", "Si", "Si", "Si", "Si", "Pd", "Pd", "Pd", "Pd", "Pd", "Pd", "Pd", "Pd", "Pd", "Pd", "Pd", "Pd", "Si", "Si", "Si", "Si", "Pd", "Pd", "Pd", "Pd", "Si", "Si", "Si", "Si", "Pd", "Pd", "Pd", "Pd", "Pd", "Pd", "Pd", "Pd", "Si", "Si", "Si", "Si"], "cartesian_positions_angstrom": [[-3.824, 7.69, -16.21], [-5.681, 5.196, -16.202], [1.356, 3.875, -16.068], [-0.896, 0.594, -15.926], [-8.215, 4.862, -15.04], [0.864, 1.893, -14.81], [-1.108, 3.299, -14.899], [-6.021, 7.445, -14.606], [-6.255, 3.229, -14.964], [-1.608, 6.535, -14.816], [-8.791, 7.812, -14.74], [-4.014, 5.829, -14.487], [-3.895, 3.2, -14.55], [-6.971, 10.08, -14.55], [2.681, 4.486, -14.081], [1.013, 6.228, -13.909], [-5.93, 4.847, -13.283], [-3.516, 7.857, -13.223], [-0.207, 0.806, -13.053], [-9.605, 6.044, -13.123], [-2.39, 4.922, -12.831], [-2.069, 2.484, -12.449], [-10.192, 8.384, -12.394], [-6.017, 8.406, -12.332], [-1.061, 7.199, -12.437], [0.049, 4.628, -12.156], [-8.131, 4.43, -12.001], [-8.098, 9.736, -11.912], [-4.291, 3.825, -11.706], [-10.074, 7.166, -10.159], [-6.025, 7.106, -10.13], [-1.977, 1.507, -10.09], [-2.052, 7.037, -10.09], [-8.031, 11.395, -9.971], [-8.061, 5.751, -9.917], [0.048, 5.715, -9.926], [-4.061, 5.618, -9.953], [-6.016, 8.479, -8.069], [-10.028, 8.478, -8.06], [-2.025, 8.477, -8.065], [-1.989, 2.844, -8.031], [-8.025, 9.89, -8.026], [-8.034, 4.234, -8.002], [0.026, 4.229, -8.001], [-4.026, 4.202, -7.973], [-8.029, 5.667, -6.022], [-6.022, 7.089, -6.022], [-4.015, 5.667, -6.022], [-2.007, 7.089, -6.022], [4.015, 5.667, -6.022], [-10.037, 7.089, -6.022], [0.0, 5.667, -6.022], [-2.007, 1.422, -6.022], [-6.022, 8.5, -4.015], [-6.022, 2.833, -4.015], [2.007, 2.833, -4.015], [-2.007, 2.833, -4.015], [-8.029, 4.245, -4.015], [-4.015, 4.245, -4.015], [-8.029, 9.911, -4.015], [0.0, 4.245, -4.015], [-8.029, 5.667, -2.007], [-6.022, 7.089, -2.007], [-4.015, 5.667, -2.007], [-2.007, 7.089, -2.007], [4.015, 5.667, -2.007], [-10.037, 7.089, -2.007], [0.0, 5.667, -2.007], [-2.007, 1.422, -2.007], [-6.022, 8.5, 0.0], [-6.022, 2.833, 0.0], [-10.037, 8.5, 0.0], [-2.007, 2.833, 0.0], [-8.029, 4.245, 0.0], [-4.015, 4.245, 0.0], [-8.029, 9.911, 0.0], [0.0, 4.245, 0.0], [-8.029, 5.667, 2.007], [-6.022, 7.089, 2.007], [-4.015, 5.667, 2.007], [-2.007, 7.089, 2.007], [4.015, 5.667, 2.007], [-10.037, 7.089, 2.007], [0.0, 5.667, 2.007], [-2.007, 1.422, 2.007], [-6.022, 8.5, 4.015], [-6.022, 2.833, 4.015], [-10.037, 8.5, 4.015], [-2.007, 2.833, 4.015], [-8.029, 4.245, 4.015], [-4.015, 4.245, 4.015], [-8.029, 9.911, 4.015], [0.0, 4.245, 4.015], [-8.029, 5.667, 6.022], [-6.022, 7.089, 6.022], [-4.015, 5.667, 6.022], [-2.007, 7.089, 6.022], [4.015, 5.667, 6.022], [-10.037, 7.089, 6.022], [0.0, 5.667, 6.022], [-2.007, 1.422, 6.022], [0.011, 4.196, 7.986], [-8.037, 9.91, 8.004], [-8.03, 4.236, 8.009], [-4.018, 4.218, 8.045], [-10.024, 8.482, 8.041], [-2.012, 8.498, 8.024], [-2.011, 2.818, 8.052], [-6.025, 8.509, 8.054], [0.046, 5.683, 9.91], [-8.038, 11.417, 9.918], [-8.04, 5.741, 9.937], [-4.069, 5.688, 9.998], [-1.971, 7.032, 9.998], [-10.045, 7.137, 10.109], [-2.045, 1.507, 10.165], [-6.055, 7.17, 10.14], [-7.833, 4.036, 11.709], [0.0, 4.006, 11.824], [-7.892, 9.978, 11.94], [-4.696, 7.475, 12.194], [-9.962, 8.356, 12.365], [-2.07, 7.985, 12.28], [-2.139, 2.826, 12.411], [-4.001, 4.834, 12.43], [2.616, 6.06, 12.792], [-7.572, 7.457, 12.724], [-0.044, 6.364, 12.819], [-9.604, 5.135, 12.998], [-1.086, 4.498, 14.078], [-2.741, 6.268, 14.084], [-5.824, 8.555, 14.159], [-4.659, 3.109, 14.182], [1.314, 4.44, 14.364], [-5.537, 5.854, 14.257], [-3.402, 9.178, 14.244], [-0.469, 2.051, 14.541], [-7.896, 5.901, 14.501], [-7.975, 10.484, 14.586], [-2.806, 1.656, 14.62], [-9.782, 7.446, 14.696], [-0.586, 6.351, 15.835], [-2.491, 3.738, 15.867], [-7.378, 7.864, 15.893], [-9.531, 4.777, 15.9], [-9.391, 9.324, 16.279], [-2.253, 8.086, 16.125], [-11.36, 6.426, 16.284], [-4.369, 5.136, 16.228], [-4.642, 7.615, 16.408], [2.13, 6.254, 16.571], [-6.879, 5.034, 16.606], [0.072, 3.702, 16.817], [-7.372, 9.922, 17.822], [-4.326, 2.842, 17.738], [-9.363, 7.107, 17.725], [-2.332, 5.725, 17.854], [-6.775, 7.269, 18.118], [0.178, 5.864, 18.164], [-4.814, 10.039, 18.136], [-1.87, 2.94, 18.15], [-5.016, 5.652, 18.519], [2.045, 4.281, 18.574], [-2.96, 8.533, 18.467], [-0.036, 1.384, 18.488], [-8.017, 8.235, 19.986], [-0.972, 6.916, 20.071], [-10.039, 5.443, 19.947], [-3.044, 3.971, 20.019], [-5.282, 8.212, 19.917], [1.734, 6.778, 20.124], [-7.305, 5.362, 20.066], [-0.332, 3.977, 19.934], [-3.283, 6.526, 19.952], [-8.396, 10.829, 20.063], [-5.404, 3.762, 20.061], [-10.353, 7.929, 19.91], [-4.899, 5.784, 21.49], [1.94, 4.096, 21.507], [-3.058, 8.422, 21.517], [0.104, 1.515, 21.485], [-6.73, 7.344, 21.825], [0.154, 5.707, 21.881], [-4.89, 9.993, 21.786], [-1.857, 2.984, 21.948], [-2.244, 5.558, 22.321], [-7.437, 10.008, 22.14], [-4.428, 3.036, 22.263], [-9.25, 6.953, 22.199], [-4.718, 7.631, 23.606], [2.147, 6.399, 23.196], [-6.936, 5.166, 23.191], [0.079, 3.462, 23.524], [-4.446, 4.967, 23.83], [-9.33, 9.457, 23.753], [-2.267, 7.979, 23.773], [-11.46, 6.374, 23.76]]}, "structure_relaxed_in_r2scan": {"lattice_angstrom": [[4.015, 5.667, 0.0], [-12.044, 5.667, 0.0], [-1.764, 2.768, 40.277]], "species": ["Pd", "Pd", "Pd", "Pd", "Pd", "Si", "Pd", "Pd", "Si", "Pd", "Pd", "Si", "Pd", "Pd", "Si", "Pd", "Pd", "Pd", "Pd", "Al", "Pd", "Al", "Pd", "Al", "Al", "As", "As", "As", "As", "As", "As", "As", "As", "Ga", "Ga", "Ga", "Ga", "Al", "Al", "Al", "Al", "As", "As", "As", "As", "Ga", "As", "Ga", "As", "Ga", "As", "Ga", "As", "Al", "Al", "Al", "Al", "As", "As", "As", "As", "Ga", "As", "Ga", "As", "Ga", "As", "Ga", "As", "Al", "Al", "Al", "Al", "As", "As", "As", "As", "Ga", "As", "Ga", "As", "Ga", "As", "Ga", "As", "Al", "Al", "Al", "Al", "As", "As", "As", "As", "Ga", "As", "Ga", "As", "Ga", "As", "Ga", "As", "As", "As", "As", "As", "Al", "Al", "Al", "Al", "Ga", "Ga", "Ga", "Ga", "As", "As", "As", "As", "As", "As", "As", "Pd", "Al", "Al", "Pd", "As", "Al", "Pd", "Pd", "Pd", "Si", "Pd", "Al", "Pd", "Pd", "Pd", "Pd", "Pd", "Si", "Pd", "Si", "Pd", "Pd", "Pd", "Pd", "Pd", "Si", "Si", "Si", "Si", "Pd", "Pd", "Pd", "Pd", "Pd", "Pd", "Pd", "Pd", "Si", "Si", "Si", "Si", "Pd", "Pd", "Pd", "Pd", "Pd", "Pd", "Pd", "Pd", "Pd", "Pd", "Pd", "Pd", "Si", "Si", "Si", "Si", "Pd", "Pd", "Pd", "Pd", "Si", "Si", "Si", "Si", "Pd", "Pd", "Pd", "Pd", "Pd", "Pd", "Pd", "Pd", "Si", "Si", "Si", "Si"], "cartesian_positions_angstrom": [[-3.828, 7.707, -16.215], [-5.69, 5.158, -16.233], [1.304, 3.903, -16.11], [-0.917, 0.59, -15.907], [-8.252, 4.853, -15.193], [0.838, 1.889, -14.862], [-1.12, 3.28, -14.873], [-6.05, 7.394, -14.613], [-6.27, 3.218, -14.938], [-1.623, 6.502, -14.756], [-8.84, 7.776, -14.782], [-4.033, 5.827, -14.539], [-3.91, 3.199, -14.528], [-6.97, 10.032, -14.542], [2.659, 4.438, -14.09], [1.03, 6.229, -13.942], [-5.92, 4.842, -13.268], [-3.561, 7.83, -13.228], [-0.209, 0.794, -13.079], [-9.599, 5.998, -13.182], [-2.448, 4.87, -12.808], [-2.119, 2.421, -12.458], [-10.194, 8.327, -12.414], [-5.985, 8.408, -12.326], [-1.153, 7.278, -12.408], [0.012, 4.689, -12.223], [-8.121, 4.451, -11.99], [-8.072, 9.736, -11.947], [-4.319, 3.848, -11.635], [-10.049, 7.14, -10.145], [-6.01, 7.129, -10.106], [-1.963, 1.478, -10.094], [-2.03, 7.046, -10.029], [-8.002, 11.37, -9.992], [-8.026, 5.742, -9.913], [0.046, 5.695, -9.954], [-4.043, 5.668, -9.91], [-6.017, 8.496, -8.053], [-10.025, 8.476, -8.068], [-2.019, 8.494, -8.039], [-1.984, 2.843, -8.045], [-8.028, 9.898, -8.022], [-8.029, 4.244, -7.992], [0.032, 4.231, -8.007], [-4.018, 4.209, -7.968], [-8.029, 5.667, -6.022], [-6.022, 7.089, -6.022], [-4.015, 5.667, -6.022], [-2.007, 7.089, -6.022], [4.015, 5.667, -6.022], [-10.037, 7.089, -6.022], [0.0, 5.667, -6.022], [-2.007, 1.422, -6.022], [-6.022, 8.5, -4.015], [-6.022, 2.833, -4.015], [2.007, 2.833, -4.015], [-2.007, 2.833, -4.015], [-8.029, 4.245, -4.015], [-4.015, 4.245, -4.015], [-8.029, 9.911, -4.015], [0.0, 4.245, -4.015], [-8.029, 5.667, -2.007], [-6.022, 7.089, -2.007], [-4.015, 5.667, -2.007], [-2.007, 7.089, -2.007], [4.015, 5.667, -2.007], [-10.037, 7.089, -2.007], [0.0, 5.667, -2.007], [-2.007, 1.422, -2.007], [-6.022, 8.5, 0.0], [-6.022, 2.833, 0.0], [-10.037, 8.5, 0.0], [-2.007, 2.833, 0.0], [-8.029, 4.245, 0.0], [-4.015, 4.245, 0.0], [-8.029, 9.911, 0.0], [0.0, 4.245, 0.0], [-8.029, 5.667, 2.007], [-6.022, 7.089, 2.007], [-4.015, 5.667, 2.007], [-2.007, 7.089, 2.007], [4.015, 5.667, 2.007], [-10.037, 7.089, 2.007], [0.0, 5.667, 2.007], [-2.007, 1.422, 2.007], [-6.022, 8.5, 4.015], [-6.022, 2.833, 4.015], [-10.037, 8.5, 4.015], [-2.007, 2.833, 4.015], [-8.029, 4.245, 4.015], [-4.015, 4.245, 4.015], [-8.029, 9.911, 4.015], [0.0, 4.245, 4.015], [-8.029, 5.667, 6.022], [-6.022, 7.089, 6.022], [-4.015, 5.667, 6.022], [-2.007, 7.089, 6.022], [4.015, 5.667, 6.022], [-10.037, 7.089, 6.022], [0.0, 5.667, 6.022], [-2.007, 1.422, 6.022], [0.009, 4.198, 7.981], [-8.026, 9.916, 8.0], [-8.014, 4.242, 8.002], [-4.022, 4.218, 8.04], [-10.023, 8.494, 8.037], [-2.008, 8.48, 8.042], [-2.014, 2.821, 8.049], [-6.01, 8.516, 8.058], [0.056, 5.636, 9.944], [-8.028, 11.425, 9.912], [-8.016, 5.762, 9.924], [-4.083, 5.642, 10.033], [-1.974, 6.974, 9.996], [-10.027, 7.143, 10.093], [-2.042, 1.48, 10.124], [-6.025, 7.171, 10.123], [-7.705, 4.081, 11.694], [0.023, 3.957, 11.875], [-7.855, 9.981, 11.928], [-4.69, 7.546, 12.196], [-9.885, 8.388, 12.333], [-2.067, 7.945, 12.27], [-2.15, 2.754, 12.408], [-4.021, 4.837, 12.446], [2.622, 6.034, 12.789], [-7.552, 7.448, 12.748], [-0.054, 6.318, 12.841], [-9.568, 5.052, 12.96], [-1.05, 4.496, 14.184], [-2.724, 6.253, 14.091], [-5.798, 8.541, 14.192], [-4.662, 3.074, 14.155], [1.37, 4.4, 14.304], [-5.524, 5.86, 14.269], [-3.388, 9.176, 14.25], [-0.481, 2.035, 14.541], [-7.897, 5.892, 14.499], [-7.943, 10.49, 14.591], [-2.799, 1.617, 14.627], [-9.784, 7.4, 14.674], [-0.604, 6.474, 15.881], [-2.555, 3.698, 15.853], [-7.376, 7.863, 15.889], [-9.516, 4.773, 15.894], [-9.431, 9.282, 16.264], [-2.262, 8.182, 16.143], [-11.356, 6.454, 16.279], [-4.395, 5.136, 16.262], [-4.629, 7.607, 16.408], [2.145, 6.173, 16.551], [-6.896, 5.08, 16.644], [0.014, 3.851, 16.717], [-7.485, 10.043, 17.719], [-4.325, 2.891, 17.794], [-9.357, 7.098, 17.688], [-2.283, 5.635, 17.896], [-6.778, 7.268, 18.112], [0.187, 5.867, 18.181], [-4.859, 9.967, 18.118], [-1.825, 3.071, 18.169], [-4.994, 5.681, 18.547], [1.953, 4.165, 18.574], [-2.966, 8.504, 18.486], [-0.012, 1.513, 18.457], [-8.014, 8.269, 19.919], [-0.961, 6.926, 20.099], [-10.059, 5.409, 19.881], [-3.045, 3.954, 20.063], [-5.285, 8.211, 19.913], [1.732, 6.744, 20.0], [-7.322, 5.352, 20.044], [-0.341, 3.939, 20.112], [-3.261, 6.505, 19.996], [-8.414, 10.824, 19.96], [-5.403, 3.766, 20.065], [-10.338, 7.876, 20.003], [-4.936, 5.823, 21.496], [1.999, 4.139, 21.51], [-3.079, 8.451, 21.513], [0.058, 1.423, 21.514], [-6.772, 7.356, 21.808], [0.186, 5.729, 21.884], [-4.879, 10.051, 21.784], [-1.922, 2.912, 21.97], [-2.239, 5.514, 22.296], [-7.38, 9.966, 22.095], [-4.478, 3.136, 22.316], [-9.222, 6.899, 22.107], [-4.727, 7.641, 23.635], [2.088, 6.44, 23.266], [-6.939, 5.176, 23.258], [-0.023, 3.606, 23.414], [-4.456, 5.058, 23.844], [-9.314, 9.515, 23.746], [-2.322, 8.069, 23.79], [-11.538, 6.297, 23.78]]}}, {"contact_face": "(10-10)", "contact_strains_percent": [4.8, -4.2], "area_angstrom2": 91.0, "formula": "Al27As50Ga24Pd71Si32", "electron_barrier_eV": 0.98, "hole_barrier_eV": 0.76, "interface_energy_J_per_m2": 1.03, "k_mesh": [4, 2, 1], "largest_force_eV_per_angstrom": 0.064, "relaxation_settled": true, "thickest_mixed_layer_angstrom": 0.3, "contact_atoms": 103, "contact_atoms_over_3.6_angstrom_from_the_semiconductors": 72, "structure_from_the_learned_potential": {"lattice_angstrom": [[4.015, 5.667, 0.0], [-12.044, 5.667, 0.0], [0.404, 0.395, 41.312]], "species": ["Pd", "Pd", "Pd", "Pd", "Pd", "Si", "Pd", "Pd", "Si", "Si", "Si", "Pd", "Pd", "Pd", "Si", "Pd", "Pd", "Si", "Si", "Si", "Pd", "Pd", "Pd", "Pd", "Pd", "Pd", "As", "Al", "Al", "As", "Al", "Al", "As", "As", "As", "As", "As", "Ga", "Ga", "As", "Ga", "Ga", "Al", "Al", "Al", "Al", "As", "As", "As", "As", "Ga", "As", "Ga", "As", "Ga", "As", "Ga", "As", "Al", "Al", "Al", "Al", "As", "As", "As", "As", "Ga", "As", "Ga", "As", "Ga", "As", "Ga", "As", "Al", "Al", "Al", "Al", "As", "As", "As", "As", "Ga", "As", "Ga", "As", "Ga", "As", "Ga", "As", "Al", "Al", "Al", "Al", "As", "As", "As", "As", "Ga", "As", "Ga", "As", "Ga", "As", "Ga", "As", "As", "As", "As", "As", "Al", "Al", "Al", "Al", "Ga", "Ga", "As", "Ga", "As", "As", "Ga", "As", "As", "Pd", "Pd", "As", "Al", "Al", "Al", "Pd", "Pd", "Pd", "Si", "Si", "Pd", "Si", "Pd", "Pd", "Pd", "Pd", "Pd", "Pd", "Si", "Pd", "Pd", "Pd", "Pd", "Pd", "Si", "Si", "Si", "Si", "Pd", "Pd", "Pd", "Pd", "Pd", "Pd", "Pd", "Pd", "Si", "Si", "Si", "Si", "Pd", "Pd", "Pd", "Pd", "Si", "Si", "Si", "Si", "Pd", "Pd", "Pd", "Pd", "Pd", "Pd", "Pd", "Pd", "Pd", "Pd", "Pd", "Pd", "Si", "Si", "Si", "Si", "Pd", "Pd", "Pd", "Pd", "Pd", "Pd", "Pd", "Pd", "Si", "Si", "Si", "Si", "Pd", "Pd", "Pd", "Pd"], "cartesian_positions_angstrom": [[-0.702, 7.59, -16.329], [-7.67, 9.301, -16.317], [-5.335, 5.038, -16.18], [-0.48, 0.786, -16.086], [-3.453, 7.893, -16.345], [-7.448, 6.764, -16.084], [-9.779, 6.244, -16.224], [-2.552, 5.099, -16.139], [-5.333, 9.458, -16.274], [-2.403, 2.413, -16.041], [-0.228, 5.138, -16.186], [1.612, 3.518, -16.129], [-5.721, 7.637, -14.657], [-7.83, 4.738, -14.681], [-5.966, 3.182, -14.639], [-0.71, 3.251, -14.527], [1.181, 6.022, -14.432], [3.14, 4.65, -14.455], [-10.871, 7.273, -14.35], [-3.783, 6.152, -14.315], [-3.58, 3.416, -14.185], [-8.57, 7.912, -14.055], [-6.559, 10.396, -13.934], [-1.552, 6.692, -13.785], [-5.59, 5.236, -13.168], [-0.476, 0.897, -12.815], [0.069, 4.71, -12.314], [-5.981, 8.265, -12.28], [-1.852, 3.017, -12.246], [-8.024, 4.191, -12.162], [1.726, 2.811, -12.097], [-2.06, 8.263, -11.948], [-8.073, 9.719, -11.928], [-4.048, 3.974, -11.645], [-1.947, 1.504, -10.168], [-6.029, 7.068, -10.098], [-10.042, 7.088, -10.068], [-8.036, 5.642, -10.141], [0.037, 5.743, -10.06], [-2.044, 7.018, -9.891], [-8.026, 11.368, -9.963], [-4.035, 5.661, -9.898], [-6.024, 8.482, -8.06], [-1.971, 2.841, -8.055], [-10.034, 8.481, -8.036], [-2.044, 8.522, -7.983], [-8.057, 4.266, -8.069], [0.037, 4.262, -8.07], [-8.032, 9.887, -8.015], [-4.022, 4.192, -7.961], [-8.029, 5.667, -6.022], [-6.022, 7.089, -6.022], [-4.015, 5.667, -6.022], [-2.007, 7.089, -6.022], [4.015, 5.667, -6.022], [-10.037, 7.089, -6.022], [0.0, 5.667, -6.022], [-2.007, 1.422, -6.022], [-6.022, 8.5, -4.015], [-6.022, 2.833, -4.015], [2.007, 2.833, -4.015], [-2.007, 2.833, -4.015], [-8.029, 4.245, -4.015], [-4.015, 4.245, -4.015], [-8.029, 9.911, -4.015], [0.0, 4.245, -4.015], [-8.029, 5.667, -2.007], [-6.022, 7.089, -2.007], [-4.015, 5.667, -2.007], [-2.007, 7.089, -2.007], [4.015, 5.667, -2.007], [-10.037, 7.089, -2.007], [0.0, 5.667, -2.007], [-2.007, 1.422, -2.007], [-6.022, 8.5, 0.0], [-6.022, 2.833, 0.0], [-10.037, 8.5, 0.0], [-2.007, 2.833, 0.0], [-8.029, 4.245, 0.0], [-4.015, 4.245, 0.0], [-8.029, 9.911, 0.0], [0.0, 4.245, 0.0], [-8.029, 5.667, 2.007], [-6.022, 7.089, 2.007], [-4.015, 5.667, 2.007], [-2.007, 7.089, 2.007], [4.015, 5.667, 2.007], [-10.037, 7.089, 2.007], [0.0, 5.667, 2.007], [-2.007, 1.422, 2.007], [-6.022, 8.5, 4.015], [-6.022, 2.833, 4.015], [-10.037, 8.5, 4.015], [-2.007, 2.833, 4.015], [-8.029, 4.245, 4.015], [-4.015, 4.245, 4.015], [-8.029, 9.911, 4.015], [0.0, 4.245, 4.015], [-8.029, 5.667, 6.022], [-6.022, 7.089, 6.022], [-4.015, 5.667, 6.022], [-2.007, 7.089, 6.022], [4.015, 5.667, 6.022], [-10.037, 7.089, 6.022], [0.0, 5.667, 6.022], [-2.007, 1.422, 6.022], [-4.002, 4.108, 7.887], [-8.06, 9.944, 8.03], [-8.025, 4.257, 8.057], [-0.016, 4.317, 8.114], [-10.077, 8.571, 7.965], [-2.048, 8.465, 8.036], [-6.018, 8.507, 8.068], [-1.956, 2.774, 8.089], [-4.001, 5.434, 9.847], [3.793, 5.87, 9.926], [-10.082, 7.084, 9.951], [-7.894, 5.685, 10.051], [-5.86, 7.084, 10.089], [-1.971, 7.083, 10.095], [0.038, 5.606, 10.302], [-2.075, 1.901, 10.425], [-7.885, 9.484, 11.452], [2.022, 5.354, 11.899], [-3.29, 3.99, 11.823], [-5.639, 3.39, 11.982], [-10.02, 5.383, 11.937], [-10.202, 8.368, 12.091], [-3.461, 6.562, 12.138], [-0.396, 3.87, 12.202], [-5.431, 8.174, 12.35], [-7.554, 4.957, 12.428], [0.254, 5.56, 13.761], [-6.991, 7.039, 13.756], [-7.292, 9.792, 13.854], [-2.058, 2.938, 13.741], [-4.354, 2.297, 13.872], [-9.328, 6.672, 13.895], [-4.98, 5.342, 13.92], [-0.003, 1.309, 13.675], [-2.136, 5.46, 13.931], [-3.065, 8.235, 14.055], [-4.949, 9.781, 14.195], [2.03, 3.916, 14.322], [1.781, 6.665, 15.257], [-0.436, 3.582, 15.379], [-7.275, 5.225, 15.42], [-5.413, 7.743, 15.413], [-8.436, 10.808, 15.758], [-3.41, 6.375, 15.775], [-10.635, 7.66, 15.714], [-5.505, 3.52, 15.759], [-0.791, 6.336, 16.183], [-8.077, 8.04, 15.984], [-3.106, 3.783, 16.052], [-9.969, 5.046, 16.208], [1.471, 4.497, 17.257], [-5.399, 5.678, 17.331], [-0.476, 1.518, 17.338], [-3.505, 8.619, 17.197], [1.049, 7.032, 17.644], [-6.078, 8.43, 17.634], [-0.997, 4.233, 17.634], [-7.938, 5.775, 17.675], [-4.865, 2.843, 18.013], [-7.913, 9.995, 18.008], [-2.744, 5.862, 18.051], [-9.819, 7.312, 17.99], [-2.421, 7.718, 19.631], [-9.512, 9.177, 19.567], [-4.482, 4.9, 19.441], [-11.479, 6.329, 19.444], [2.223, 6.005, 19.545], [-4.765, 7.521, 19.47], [0.21, 3.241, 19.506], [-6.837, 4.514, 19.491], [-0.483, 6.099, 19.668], [-7.516, 7.494, 19.535], [-2.516, 3.23, 19.419], [-5.527, 10.362, 19.366], [-4.759, 3.038, 21.05], [-7.794, 10.063, 20.968], [-2.867, 5.702, 20.994], [-9.842, 7.154, 20.976], [1.083, 7.154, 21.386], [-5.979, 8.475, 21.35], [-0.99, 4.176, 21.402], [-7.978, 5.648, 21.334], [-3.428, 8.578, 21.801], [1.582, 4.294, 21.798], [-5.541, 5.847, 21.596], [-0.442, 1.545, 21.684], [-0.859, 6.312, 22.769], [-8.077, 7.985, 22.928], [-2.967, 3.765, 23.033], [-9.845, 4.943, 22.788], [-5.448, 3.679, 23.263], [-8.439, 10.731, 23.192], [-3.438, 6.368, 23.251], [-10.535, 7.731, 23.249], [-7.255, 5.244, 23.663], [1.751, 6.542, 23.635], [-5.395, 7.815, 23.617], [-0.315, 3.577, 23.699]]}, "structure_relaxed_in_r2scan": {"lattice_angstrom": [[4.015, 5.667, 0.0], [-12.044, 5.667, 0.0], [0.387, 0.3, 41.314]], "species": ["Pd", "Pd", "Pd", "Pd", "Pd", "Si", "Pd", "Pd", "Si", "Si", "Si", "Pd", "Pd", "Pd", "Si", "Pd", "Pd", "Si", "Si", "Si", "Pd", "Pd", "Pd", "Pd", "Pd", "Pd", "As", "Al", "Al", "As", "Al", "Al", "As", "As", "As", "As", "As", "Ga", "Ga", "As", "Ga", "Ga", "Al", "Al", "Al", "Al", "As", "As", "As", "As", "Ga", "As", "Ga", "As", "Ga", "As", "Ga", "As", "Al", "Al", "Al", "Al", "As", "As", "As", "As", "Ga", "As", "Ga", "As", "Ga", "As", "Ga", "As", "Al", "Al", "Al", "Al", "As", "As", "As", "As", "Ga", "As", "Ga", "As", "Ga", "As", "Ga", "As", "Al", "Al", "Al", "Al", "As", "As", "As", "As", "Ga", "As", "Ga", "As", "Ga", "As", "Ga", "As", "As", "As", "As", "As", "Al", "Al", "Al", "Al", "Ga", "Ga", "As", "Ga", "As", "As", "Ga", "As", "As", "Pd", "Pd", "As", "Al", "Al", "Al", "Pd", "Pd", "Pd", "Si", "Si", "Pd", "Si", "Pd", "Pd", "Pd", "Pd", "Pd", "Pd", "Si", "Pd", "Pd", "Pd", "Pd", "Pd", "Si", "Si", "Si", "Si", "Pd", "Pd", "Pd", "Pd", "Pd", "Pd", "Pd", "Pd", "Si", "Si", "Si", "Si", "Pd", "Pd", "Pd", "Pd", "Si", "Si", "Si", "Si", "Pd", "Pd", "Pd", "Pd", "Pd", "Pd", "Pd", "Pd", "Pd", "Pd", "Pd", "Pd", "Si", "Si", "Si", "Si", "Pd", "Pd", "Pd", "Pd", "Pd", "Pd", "Pd", "Pd", "Si", "Si", "Si", "Si", "Pd", "Pd", "Pd", "Pd"], "cartesian_positions_angstrom": [[-0.705, 7.729, -16.362], [-7.661, 9.404, -16.248], [-5.36, 5.087, -16.229], [-0.454, 0.892, -16.182], [-3.437, 7.994, -16.435], [-7.454, 6.838, -16.073], [-9.761, 6.332, -16.188], [-2.588, 5.167, -16.21], [-5.318, 9.538, -16.264], [-2.43, 2.54, -16.131], [-0.268, 5.275, -16.037], [1.608, 3.661, -16.003], [-5.713, 7.691, -14.687], [-7.797, 4.791, -14.65], [-5.97, 3.222, -14.61], [-0.777, 3.233, -14.538], [1.267, 6.254, -14.448], [3.188, 4.803, -14.43], [-10.94, 7.32, -14.37], [-3.803, 6.184, -14.344], [-3.597, 3.544, -14.204], [-8.65, 7.991, -14.038], [-6.496, 10.444, -13.878], [-1.572, 6.666, -13.897], [-5.561, 5.352, -13.126], [-0.436, 0.889, -12.713], [0.08, 4.657, -12.294], [-5.901, 8.143, -12.263], [-1.906, 3.01, -12.271], [-8.03, 4.153, -12.152], [1.789, 2.87, -12.082], [-2.083, 8.198, -11.984], [-7.967, 9.652, -11.93], [-4.095, 3.918, -11.643], [-1.956, 1.476, -10.175], [-6.038, 7.035, -10.053], [-10.042, 7.081, -10.078], [-8.045, 5.61, -10.141], [0.017, 5.719, -10.06], [-2.067, 6.98, -9.898], [-8.031, 11.359, -9.949], [-4.052, 5.606, -9.907], [-6.022, 8.481, -8.054], [-1.968, 2.834, -8.061], [-10.043, 8.476, -8.042], [-2.047, 8.496, -8.004], [-8.056, 4.261, -8.059], [0.034, 4.263, -8.062], [-8.033, 9.882, -8.011], [-4.025, 4.174, -7.952], [-8.029, 5.667, -6.022], [-6.022, 7.089, -6.022], [-4.015, 5.667, -6.022], [-2.007, 7.089, -6.022], [4.015, 5.667, -6.022], [-10.037, 7.089, -6.022], [0.0, 5.667, -6.022], [-2.007, 1.422, -6.022], [-6.022, 8.5, -4.015], [-6.022, 2.833, -4.015], [2.007, 2.833, -4.015], [-2.007, 2.833, -4.015], [-8.029, 4.245, -4.015], [-4.015, 4.245, -4.015], [-8.029, 9.911, -4.015], [0.0, 4.245, -4.015], [-8.029, 5.667, -2.007], [-6.022, 7.089, -2.007], [-4.015, 5.667, -2.007], [-2.007, 7.089, -2.007], [4.015, 5.667, -2.007], [-10.037, 7.089, -2.007], [0.0, 5.667, -2.007], [-2.007, 1.422, -2.007], [-6.022, 8.5, 0.0], [-6.022, 2.833, 0.0], [-10.037, 8.5, 0.0], [-2.007, 2.833, 0.0], [-8.029, 4.245, 0.0], [-4.015, 4.245, 0.0], [-8.029, 9.911, 0.0], [0.0, 4.245, 0.0], [-8.029, 5.667, 2.007], [-6.022, 7.089, 2.007], [-4.015, 5.667, 2.007], [-2.007, 7.089, 2.007], [4.015, 5.667, 2.007], [-10.037, 7.089, 2.007], [0.0, 5.667, 2.007], [-2.007, 1.422, 2.007], [-6.022, 8.5, 4.015], [-6.022, 2.833, 4.015], [-10.037, 8.5, 4.015], [-2.007, 2.833, 4.015], [-8.029, 4.245, 4.015], [-4.015, 4.245, 4.015], [-8.029, 9.911, 4.015], [0.0, 4.245, 4.015], [-8.029, 5.667, 6.022], [-6.022, 7.089, 6.022], [-4.015, 5.667, 6.022], [-2.007, 7.089, 6.022], [4.015, 5.667, 6.022], [-10.037, 7.089, 6.022], [0.0, 5.667, 6.022], [-2.007, 1.422, 6.022], [-3.95, 4.141, 7.911], [-8.045, 9.959, 8.025], [-8.024, 4.255, 8.039], [0.003, 4.356, 8.102], [-10.078, 8.591, 7.952], [-2.011, 8.502, 8.017], [-6.02, 8.505, 8.07], [-1.912, 2.787, 8.105], [-4.036, 5.43, 9.91], [3.845, 5.857, 9.943], [-10.045, 7.115, 9.929], [-7.944, 5.654, 10.055], [-5.905, 7.067, 10.071], [-1.94, 7.083, 10.024], [0.05, 5.562, 10.365], [-1.931, 1.938, 10.454], [-7.914, 9.458, 11.434], [1.981, 5.397, 11.994], [-3.419, 3.996, 11.9], [-5.728, 3.181, 11.905], [-10.024, 5.379, 11.915], [-10.242, 8.378, 12.076], [-3.531, 6.546, 12.175], [-0.465, 3.792, 12.155], [-5.515, 8.222, 12.3], [-7.501, 4.936, 12.417], [0.248, 5.424, 13.839], [-6.939, 6.995, 13.813], [-7.309, 9.813, 13.837], [-2.104, 2.918, 13.743], [-4.376, 2.183, 13.822], [-9.279, 6.651, 13.855], [-4.958, 5.38, 14.004], [0.035, 1.284, 13.641], [-2.123, 5.464, 13.906], [-3.106, 8.212, 14.056], [-4.971, 9.79, 14.16], [2.047, 3.818, 14.359], [1.806, 6.617, 15.203], [-0.437, 3.494, 15.379], [-7.277, 5.14, 15.422], [-5.398, 7.79, 15.454], [-8.452, 10.724, 15.782], [-3.385, 6.354, 15.783], [-10.624, 7.565, 15.705], [-5.501, 3.429, 15.741], [-0.755, 6.245, 16.193], [-8.043, 7.967, 15.997], [-3.133, 3.78, 15.946], [-9.966, 5.008, 16.198], [1.426, 4.523, 17.312], [-5.421, 5.67, 17.329], [-0.478, 1.432, 17.321], [-3.441, 8.528, 17.224], [1.068, 7.011, 17.642], [-6.079, 8.432, 17.672], [-1.019, 4.149, 17.628], [-7.941, 5.775, 17.661], [-4.803, 2.85, 17.991], [-7.931, 9.972, 18.022], [-2.756, 5.786, 18.04], [-9.836, 7.301, 17.994], [-2.442, 7.72, 19.547], [-9.526, 9.16, 19.574], [-4.482, 4.88, 19.457], [-11.491, 6.328, 19.467], [2.22, 6.012, 19.591], [-4.791, 7.492, 19.487], [0.202, 3.187, 19.524], [-6.838, 4.509, 19.48], [-0.486, 6.095, 19.662], [-7.538, 7.477, 19.541], [-2.51, 3.24, 19.475], [-5.52, 10.373, 19.325], [-4.803, 2.991, 21.015], [-7.779, 10.058, 20.946], [-2.879, 5.763, 20.982], [-9.84, 7.108, 21.007], [1.058, 7.126, 21.417], [-6.016, 8.423, 21.362], [-0.961, 4.221, 21.398], [-7.998, 5.588, 21.332], [-3.458, 8.574, 21.793], [1.636, 4.188, 21.82], [-5.542, 5.781, 21.622], [-0.442, 1.527, 21.77], [-0.856, 6.29, 22.75], [-8.124, 8.054, 22.991], [-2.921, 3.686, 22.942], [-9.844, 4.858, 22.798], [-5.456, 3.672, 23.222], [-8.446, 10.67, 23.199], [-3.476, 6.347, 23.234], [-10.537, 7.75, 23.278], [-7.295, 5.262, 23.665], [1.708, 6.441, 23.68], [-5.431, 7.793, 23.628], [-0.276, 3.668, 23.737]]}}], "notes_on_the_results": {"notes": ["in 2 of its 3 cells the two crystals have mixed, so the interface isn't abrupt: the barrier there is that of the mixed layer found, and not of the contact's own crystal and face, and the interface energy includes the heat of that reaction, as far as this thin cell and short search let it go", "the search could add or remove atoms at the chemical potentials given, as if from a reservoir, and the interface energy includes what that gained; had the two crystals been their only source, with pure elements left over or the alloy's proportions shifted, the same cells would give 1.48 J/m², or less if those elements reacted in turn"]}, "run_times": ["structure search with the learned potential PET-MAD, 3 runs (197 to 238 atoms): 767 to 1,134 s each on 16 vCPUs (AMD EPYC).", "r²SCAN relaxation in our DFT code (238 atoms): 214 s on 60 vCPUs (Intel Xeon).", "r²SCAN single point in our DFT code (238 atoms): 789 s on 60 vCPUs (AMD EPYC).", "r²SCAN relaxation in our DFT code, 2 runs (197 to 204 atoms): 409 to 647 s each on 16 vCPUs (Intel Xeon).", "r²SCAN single point in our DFT code, 2 runs (197 to 204 atoms): 140 to 363 s each on 60 vCPUs (Intel Xeon)."]}